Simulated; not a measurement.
{"formula": "BaSr7Ti8O24", "space_group": "Pm-3m", "property": "electronic permittivity and Born charges", "method": {"name": "HSE06 perturbation theory, with the ions held, on the structure from r²SCAN", "program": "dft", "known_error": "In our tests of HSE06 on 19 crystals without moments, the electronic permittivity was typically 2% from the measured one, and at worst 35% too low."}, "notes": ["The indices and the reflectance, at normal incidence, hold well below the gap and above the vibrations, and the polarisability is by Clausius and Mossotti's relation.", "Tensors have x along a and y in the plane of a and b, and a Born tensor is that of the atom at its site's listed position, with a row for each direction of the field. An element's sites are numbered in the structure's order.", "The remaining notes are on the crystal's structure and ground state.", "The gap in r²SCAN is typically 20 to 30% too narrow, by our tests."], "caution": "Some of these results are doubtful; see the notes after them.", "values": {"electronic_permittivity": 5.12, "refractive_index": 2.26, "principal_refractive_indices": [2.263, 2.263, 2.263], "birefringence": 0.0, "reflectance_below_the_gap": 0.15, "electronic_polarisability_Å3_per_formula_unit": 66.5, "electronic_permittivity_tensor": [[5.12, 0, 0], [0, 5.12, 0], [0, 0, 5.12]], "born_charges_e": [{"site": "Ba", "mean": 2.71}, {"site": "Sr1", "mean": 2.52}, {"site": "Sr2", "mean": 2.53, "tensor": [[2.52, 0, 0], [0, 2.53, 0], [0, 0, 2.53]]}, {"site": "Sr3", "mean": 2.54, "tensor": [[2.56, 0, 0], [0, 2.53, 0], [0, 0, 2.53]]}, {"site": "Ti", "mean": 6.9, "tensor": [[6.9, 0.01, 0.01], [0.01, 6.9, 0.01], [0.01, 0.01, 6.9]]}, {"site": "O1", "mean": -3.15, "tensor": [[-5.46, 0, 0], [0, -1.99, -0.06], [0, -0.06, -1.99]]}, {"site": "O2", "mean": -3.16, "tensor": [[-5.6, 0, 0], [0, -1.94, -0.01], [0, -0.01, -1.94]]}]}, "structure": {"cell": {"a": 7.836}, "sites": [["Ba", "1a", 0, 0, 0], ["Sr", "1b", 0.5, 0.5, 0.5], ["Sr", "3c", 0, 0.5, 0.5], ["Sr", "3d", 0.5, 0, 0], ["Ti", "8g", 0.2513, 0.2513, 0.2513], ["O", "12i", 0, 0.2532, 0.2532], ["O", "12j", 0.5, 0.2513, 0.2513]], "relaxed_in": "r²SCAN", "starting_structure": "a calculated one from the Materials Project"}, "ground_state": {"method": "r²SCAN", "program": "dft", "energy_above_hull_meV_per_atom": 3, "magnetic_order": "none"}, "notes_on_the_results": {"notes": ["The structure's stability wasn't tested in HSE06. In r²SCAN a vibration at Γ is imaginary, at 108i cm⁻¹."]}, "run_times": {"this_property": ["HSE06 single point (40 atoms, 3×3×3 k-mesh): 43 s on 16 vCPUs (Intel Xeon Platinum 8175M).", "HSE06 DFPT permittivity and Born charges with their ground state (40 atoms, 3×3×3 k-mesh, further k-points of its own for the field's response): 83 s on 32 vCPUs (AMD EPYC).", "Together these used 56 vCPU-minutes."]}}